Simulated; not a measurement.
{"formula": "RbNp2Cl8", "space_group": "P-1", "property": "Mössbauer parameters", "of": {"nucleus": "237Np"}, "method": {"name": "r²SCAN", "program": "dft", "known_error": "In our tests its isomer shifts missed 6 measured ones by 6 mm/s on average, of a range of 92."}, "notes": ["The parameters are for atoms at rest. They are calculated with harder PAW data than usual. Velocities are for the γ ray of 59.54 keV. They are calculated without the U, on the structure and in the magnetic order that r²SCAN+U gave. The coupling is eQVzz, for the ground level's tabulated quadrupole moment Q of +3886 mb (Stone, IAEA, INDC(NDS)-0833, 2021).", "The isomer shift is against NpAl₂, from the density at the nucleus by a straight line that is fitted to the measured shifts of 6 sites. So few sites, of which only one is in a metal, make the known error itself unsure. The one of Np(VI) was missed by 16 mm/s when it was left out of the fit. We haven't compared this nucleus's calculated couplings with measured ones.", "Spin–orbit coupling is left out, which can move the gradients at and beside Np. In our tests it moved some heavy elements' by next to nothing, and Bi's in Bi₂Se₃ by over half.", "The gradients are those of the magnetic state, whose order, uneven filling of the orbitals or slight distortion can give a site a gradient or an asymmetry that the structure's symmetry forbids.", "The remaining notes are on the crystal's structure and ground state.", "The ground state's moments on neptunium are the spins alone, without the orbital moments that spin–orbit coupling brings. The real moments on neptunium, and their order, may be quite different, or they may vanish.", "r²SCAN+U can choose the wrong magnetic order, or give one to a crystal that really has none."], "caution": "The crystal's structure or ground state is in some doubt; see the notes after the results.", "structure": {"cell": {"a": 5.479, "b": 7.408, "c": 7.906, "alpha": 112.44, "beta": 94.07, "gamma": 96.25}, "sites": [["Rb", "1a", 0, 0, 0], ["Np", "2i", 0.4895, 0.673, 0.3172], ["Cl", "2i", 0.0079, 0.7048, 0.2308], ["Cl", "2i", 0.2244, 0.3871, 0.4124], ["Cl", "2i", 0.3705, 0.9395, 0.6501], ["Cl", "2i", 0.4645, 0.6902, 0.9536]], "relaxed_in": "r²SCAN+U (U = 1 eV on Np)", "starting_structure": "a calculated one from the Open Quantum Materials Database"}, "values": {"sites": {"Np": {"isomer_shift_mm_per_s": 15, "quadrupole_coupling_mm_per_s": null}}}, "ground_state": {"method": "r²SCAN+U", "program": "dft", "energy_above_hull_meV_per_atom": 25, "magnetic_order": "ferromagnetic", "kind_of_order_is_decided_in_this_method": false}, "notes_on_the_results": {"notes": ["At Np the calculation gives a quadrupole coupling eQVzz of +16.98 mm/s, from Vzz = +8.68 at 28° to its shortest bond (to Cl) and η = 0.17, with Vzz in 10²¹ V/m².", "No quadrupole coupling is given as a value, since the f shell may be partly filled, and this calculation can't be relied on for which of its orbitals are filled.", "No hyperfine field is given, since at Np it usually comes mostly from the 5f electrons' orbital moment, which needs spin–orbit coupling.", "The remaining notes are on the crystal's structure and ground state.", "The crystal's relaxation began in space group C2/m with 11 atoms in the primitive cell, and didn't keep that symmetry.", "The magnetic order is undecided, since the lowest states are too close to rank with confidence.", "The electrons with a U may settle in several states, and this is the lowest that a search found in this cell. An order of f orbitals can distort a crystal far more here than it really does.", "The ground state's Fermi level lies about 0.2 eV above a gap of about 0.6 eV, with 1 electron between them for every 11 atoms, and about 0.2 eV below a gap of about 1.6 eV, with 1 hole between them for every 11 atoms.", "The crystal comes out as a metal with its U, which suits insulators: a U favours moments, and an order of charges or orbitals that would open a gap can be missed.", "Spin–orbit coupling takes the ground state's density of states at the Fermi level from 0.45 to 0.54 per eV per atom."]}, "run_times": {"this_property": ["r²SCAN single point, 2 runs (22 atoms, spin-polarised): 63 s (24 k-points) and 7.7 min (180 k-points) on 16 vCPUs (Intel Xeon).", "r²SCAN single point with electric field gradients (22 atoms, 360 k-points, spin-polarised, 800 eV cutoff): 26 min on 32 vCPUs (Intel Xeon).", "r²SCAN single point with electric field gradients (22 atoms, 180 k-points, spin-polarised, 800 eV cutoff): 25 min on 16 vCPUs (AMD EPYC).", "Together these used 23 vCPU-hours."]}}